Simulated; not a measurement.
{"formula": "Y3ZnGe3", "space_group": "C2/m", "property": "orbital make-up of the electronic states", "method": {"name": "r²SCAN, with Löwdin's projections of the states", "program": "our DFT code", "known_error": "In our tests on 61 crystals, our DFT code and VASP agreed within 0.05 eV on a centre and 1 point on a share nine times in ten, but another choice of orbitals often changes a share by 10 to 60% of itself, and typically moves a centre by 0.1 eV, or by 0.3 for an early metal's d and 0.7 for a metal's p."}, "notes": ["Our DFT code projects the states on free atoms' orbitals, made orthogonal by Löwdin's method, and our own script averages over energy, so counts and shares are approximate.", "A shell's centre is the mean energy of the middle 80% of its filled states, over all its element's atoms, and its marks are the means around their 10% and 90% points. Its count includes its share of the bonds, so a formally empty shell has one too.", "In our tests against measurement (in arXiv:1505.05245 and arXiv:2007.11150), r²SCAN put the d states of Zn and Cd 1.6 to 3.2 eV too high.", "Energies are from the Fermi level, and states are counted down to −17 eV. A shell may have gaps between its marks, so its centre is a mean and needn't be a level. Weight in a distant band can pull a mark far out, and the centre too.", "Densities of states are of both spins, and are converged to about 5%, except beside narrow peaks and in dips. Those at the Fermi level are averaged over about 0.1 eV, so beside a steep edge they take in its tail.", "The rest of the states lies in shells that aren't named, such as most elements' outer s, or in no orbital, as between the atoms. Most metals' empty p shells aren't projected on, so their neighbours' counts and shares take in part of that weight.", "The d shell of Y is wide enough to take in part of the neighbours' states, so its weight in the filled states and at the Fermi level can be too high."], "caution": "The crystal's structure or ground state is in some doubt; see the notes after the results.", "structure": {"cell": {"a": 10.828, "b": 4.234, "c": 13.886, "beta": 109.21}, "sites": [["Y", "4i", 0.021, 0, 0.3786], ["Y", "4i", 0.1034, 0, 0.9223], ["Y", "4i", 0.2398, 0, 0.2259], ["Zn", "4i", 0.2712, 0, 0.6087], ["Ge", "4i", 0.3593, 0, 0.4513], ["Ge", "4i", 0.3804, 0, 0.9236], ["Ge", "4i", 0.4783, 0, 0.7724]], "relaxed_in": "r²SCAN", "starting_structure": "a calculated one from the Alexandria database"}, "values": {"filled_shells": {"Y 4d": {"electrons_per_atom": 2.2, "centre_eV": -2.24, "lower_mark_eV": -7.5, "upper_mark_eV": -0.3}, "Zn 3d": {"electrons_per_atom": 9.9, "centre_eV": -7.83, "lower_mark_eV": -8.1, "upper_mark_eV": -7.5}, "Ge 4s": {"electrons_per_atom": 1.4, "centre_eV": -8.87, "lower_mark_eV": -10.6, "upper_mark_eV": -5.1}, "Ge 4p": {"electrons_per_atom": 3.1, "centre_eV": -2.83, "lower_mark_eV": -5.9, "upper_mark_eV": -1.1}}, "states_at_the_fermi_level_per_eV_per_atom": 0.43, "mean_states_per_eV_per_atom_in_ranges_from_the_fermi_level": {"−1.5 to 0 eV": 0.43, "−0.3 to 0 eV": 0.42, "0 to 0.3 eV": 0.46, "0 to 1.5 eV": 0.42}, "shares_at_the_fermi_level_percent": {"Y 4d": 66, "Ge 4p": 24, "Ge 4s": 2, "Zn 3d": 1, "the rest": 8}, "states_at_the_fermi_level_per_eV_per_atom_of_its_element": {"Y 4d": 0.66, "Zn 3d": 0.016, "Ge 4s": 0.019, "Ge 4p": 0.24}}, "ground_state": {"method": "r²SCAN", "program": "our DFT code", "energy_above_hull_meV_per_atom": 52, "magnetic_order": "ferromagnetic"}, "notes_on_the_results": {"notes": ["Within 1.5 eV of the Fermi level the density of states, per eV and atom and averaged over about 0.1 eV, is highest (0.56) at −0.80 eV. Within 1.5 eV of the Fermi level it is lowest (0.27) at −1.15 eV.", "The remaining notes are on the crystal's structure and ground state.", "DFT often gives a metal weak moments that the real one lacks, so this one's may not be real."]}, "run_times": {"this_property": ["Our DFT code, r²SCAN single point with density of states (14 atoms, 9×9×9 k-mesh, 17×17×17 k-mesh for the density of states, spin-polarised): 8.7 min on 16 vCPUs (AMD EPYC)."]}}